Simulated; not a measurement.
{"formula": "RbSmO2", "space_group": "R-3m", "property": "point defect", "of": {"defect": "Rb on Sm's site"}, "method": {"name": "HSE06 supercell at one k-point, with the atoms held where r²SCAN left them after a search in PBEsol, and corrected for its size", "program": "VASP 6.6.1, with our DFT code for the band gap and the permittivities, and pydefect 0.10.1 for the correction", "known_error": "This sort of defect wasn't checked systematically, but donors' levels deeper than 0.1 eV were 0.3 eV from measured ones on average, and anion vacancies' 0.5 eV; it binds localised holes less deeply than our study in r²SCAN, by up to 2 eV in the widest gaps."}, "notes": ["Charges from 0 to −2 were calculated, in a supercell of 48 atoms whose images lie 9.9 Å apart. There, at one mean-value k-point, away from Γ, VASP relaxed eight defect structures with PBEsol, and then, with r²SCAN, the best at each charge that the defect held. A relaxation stops, often at its first step in the second functional, once it is predicted to gain under 4 meV more in the first or 8 meV in the second, and that gain is counted. One that runs out of steps may have up to 50 meV left. The size correction (after Kumagai and Oba) uses a static permittivity of 10.3 to 19.0 by axis.", "Only the nearest neighbours are listed, so longer bonds may be left out.", "The remaining notes are on the crystal's structure and ground state.", "Sm is calculated as trivalent, with its 4f electrons held in the core, so their moment and levels are left out. Its PAW file is pslibrary's, regenerated with an added f projector that was set by agreement with VASP.", "Sm's empty 4f level may really lie below the conduction band, and narrow the gap.", "The gap in r²SCAN is usually too narrow, unless a real 4f level lies inside it."], "caution": "Some of these results are doubtful; see the notes after them.", "values": {"host_band_gap_eV": 4.93, "stable_charges": [0, -1, -2], "further_charges_may_be_stable": true, "transition_levels": [{"charges": "0/-1", "above_valence_band_eV": null, "below_conduction_band_eV": null}, {"charges": "-1/-2", "above_valence_band_eV": 1.14, "below_conduction_band_eV": 3.79}]}, "structure": {"cell": {"a": 3.582, "c": 19.619}, "sites": [["Rb", "3a", 0, 0, 0], ["Sm", "3b", 0, 0, 0.5], ["O", "6c", 0, 0, 0.2267]], "relaxed_in": "r²SCAN", "starting_structure": "a measured one from the Crystallography Open Database"}, "ground_state": {"method": "r²SCAN", "program": "our DFT code", "energy_above_hull_meV_per_atom": 0, "magnetic_order_without_4f_moments": "none"}, "notes_on_the_results": {"notes": ["VASP then ran HSE06 on three of the defect's structures and on the perfect cell, with the atoms held. Those are the states that were stable in r²SCAN or might become so, and the hybrid hasn't tested any other charge. The valence-band top is the perfect cell's highest level, moved by r²SCAN's step from its k-point to the true top, and the gap of 4.9 eV is HSE06's by our DFT code. The 4f electrons of Sm are held in the core, so any band edge, level or trapping that they would bring is left out.", "As the Fermi level rises through the gap, the defect's charge goes from 0 to −1, then −2. (0/−1) isn't settled: at a charge of 0, a further hole may well be held like the one before it, but this method can't show by how much. (−1/−2) lies 1.14 eV above the valence-band top and 3.79 eV below the conduction-band bottom. It isn't known whether the defect can turn positive.", "Counting from the valence-band top, the study from r²SCAN's energies, in the same gap, has (0/−1) not settled; (−1/−2) at 1.55 eV. That study's energy at a charge of −1 isn't plain r²SCAN's, whose self-interaction tends to spread a carrier. The trapped hole's energy is taken from its orbital, as calculated in the same structure without that carrier.", "At a charge of −2, it has 6 O at 2.73 Å, where Sm had 6 O at 2.38 Å. At a charge of −1, with one unpaired electron and 81% of the atoms' spin on one O, it has 6 O at 2.65 to 2.74 Å, where Sm had 6 O at 2.38 Å.", "With self-interaction taken out, the study in r²SCAN traps a hole 1.55 eV from the valence-band top, at a charge of −1. Methods can differ by half an eV or more on such a carrier, even on one structure.", "HSE06 often makes so wide a gap too narrow, by a few tenths of an eV or, in the widest, by over 2 eV, so levels may lie further from one edge or both than is given, and one just inside the true gap may be missed.", "Another form of this crystal is 1 meV per atom lower, so this one may be unstable to a distortion that this supercell can't hold."]}, "run_times": {"this_property": ["Our DFT code, r²SCAN single point (4 atoms, 196 k-points): 5 s on 4 vCPUs (Intel Xeon).", "Our DFT code, HSE06 single point with band energies (4 atoms, 81 k-points, bands at 3 k-points): 22 s on 16 vCPUs (Intel Xeon).", "Our DFT code, r²SCAN single point with band energies (4 atoms, 256 k-points, bands at 4 k-points): 4 s on 4 vCPUs (Intel Xeon).", "Our DFT code, r²SCAN DFPT Γ-point phonons, permittivity and Born charges with their ground state (4 atoms, 196 k-points, 256-point k-mesh for the field's response in a reduced basis, 672-point k-mesh for the sum of the electric susceptibility): 3.6 min on 4 vCPUs (Intel Xeon).", "pydefect, finite-size charge corrections, 14 runs: 2 to 3 s each on 4 vCPUs (Intel Xeon), summing to 32 s.", "Its runs, timed or not, include those on the perfect crystal, and the semilocal search for the defect's structures."]}}